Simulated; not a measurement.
{"formula": "TlEu(SO4)2", "space_group": "P2/c", "property": "magnetic ground state among collinear orders", "method": {"name": "r²SCAN", "program": "dft", "known_error": "On compounds whose moments are Eu's in our tests, it told rightly whether a magnet has a net moment or is an antiferromagnet in 40 of 65, gave a net moment to 25 of the 51 antiferromagnets, and gave moments to all 6 that have no magnetic order. Its competing phases and elements may have used any of our builds. Put on one zero, their energies agreed within 0.13 meV per atom in nine of ten, but about one magnetic run in fifty ended in another state."}, "notes": ["The moments are spins alone, and a site's is that within a sphere whose radius is about 0.4 of its atom's shortest bond.", "The values with spin–orbit coupling rest on a further run, with no atom moved and the spins started along c. All the others leave it out.", "r²SCAN puts Eu's filled 4f levels too high, which narrows the gap of a compound of divalent Eu or closes it, and its volume can be 5% too small. It also binds trivalent Eu too weakly, by about 0.6 eV for each Eu atom beyond its usual error, in our test against measurement.", "Beside the open 4f shell of trivalent Ce, Eu or Yb, the gap in r²SCAN usually opens at the 4f levels, and was 4 to 8 times too narrow in our tests on five oxides."], "caution": "Some of these results are doubtful; see the notes after them.", "values": {"magnetic_order": "ferromagnetic", "kind_of_order_is_decided_in_this_method": false, "net_moment_μB_per_formula_unit": 6.0, "magnetisation_T": 0.39, "site_moments_μB": {"Eu": 6.0}, "with_spin_orbit": {"sizes_of_spin_moments_μB": {"Eu": 5.96}, "net_spin_moment_μB_per_formula_unit": 5.98}, "without_it_on_the_same_k_points": {"sizes_of_spin_moments_μB": {"Eu": 6.0}, "net_spin_moment_μB_per_formula_unit": 6.0}, "list_of_orders": [{"order": "parallel spins", "energy_meV_per_magnetic_atom": 0}, {"order": "spins opposed in none of the Eu–Eu pairs at 4.08 Å, none at 5.23 Å and all at 8.83 Å", "energy_meV_per_magnetic_atom": 0.0}, {"order": "spins opposed in none of the Eu–Eu pairs at 4.08 Å, all at 5.23 Å and none at 8.83 Å", "energy_meV_per_magnetic_atom": 0.4}, {"order": "spins opposed in none of the Eu–Eu pairs at 4.08 Å, all at 5.23 Å and all at 8.83 Å", "energy_meV_per_magnetic_atom": 0.4}, {"order": "spins opposed in all of the Eu–Eu pairs at 4.08 Å, none at 5.23 Å and none at 8.83 Å", "energy_meV_per_magnetic_atom": 2.2}]}, "structure": {"cell": {"a": 8.827, "b": 5.228, "c": 7.842, "beta": 95.22}, "sites": [["Tl", "2e", 0, 0.1911, 0.25], ["Eu", "2f", 0.5, 0.1069, 0.25], ["S", "4g", 0.2793, 0.3175, 0.8434], ["O", "4g", 0.1379, 0.3066, 0.9233], ["O", "4g", 0.2754, 0.1527, 0.6881], ["O", "4g", 0.3168, 0.4161, 0.2997], ["O", "4g", 0.412, 0.2095, 0.9567]], "relaxed_in": "r²SCAN", "starting_structure": "a guess, made by putting other elements into another crystal's structure, and relaxing or resizing it with learned potentials"}, "ground_state": {"method": "r²SCAN", "program": "dft", "energy_above_hull_meV_per_atom": 0}, "notes_on_the_results": {"notes": ["By their coarse meshes of k-points, the list's energies can be several meV off.", "Its Eu has a moment of about 6 μB, which marks it as trivalent, or nearly so. The real trivalent ion has no moment in its ground state, since its orbital moment, which is left out here, cancels its spin. r²SCAN also puts its one empty majority-spin 4f level at or just above the Fermi level, which closes any real gap or makes it far too narrow.", "The magnetic order is undecided, since the lowest states are too close to rank with confidence. One of them has opposed spins and no net moment, and the values are for another.", "This is the lowest state found from 12 collinear starts. The list's distances and energies, per Eu, are from rougher runs with fewer k-points, on the structure relaxed from parallel spins. With the full k-points, and relaxed only where that promised a gain, the best other state lies within 0.1 meV per Eu of it. In the rougher runs, an opposed order at +0.4 meV per Eu has a gap in r²SCAN that is 0.07 eV wider than parallel spins'. The list leaves out further states, from +1.1 up."]}}